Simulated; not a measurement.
{"formula": "Ba3Zn9Al2", "space_group": "Immm", "property": "relaxed structure and formation energy", "method": {"name": "r²SCAN", "program": "dft", "known_error": "On alloys and other crystals with few anions or none in our tests, it missed measured formation enthalpies by 0.05 eV per atom and volumes by 1.5% on average. Its competing phases and elements may have used any of our builds. Put on one zero, their energies agreed within 0.13 meV per atom in nine of ten, but about one magnetic run in fifty ended in another state."}, "notes": ["DFT took every step of the relaxation. No distortion of lower symmetry was looked for, except any that an order of spins or orbitals brings, so the crystal may be unstable against one.", "The hull is built from a list of measured and predicted phases of these elements, in the same method. Most of those were relaxed by a learned potential and then loosely by DFT, which in a few left the potential's cell as it was.", "The states at the Fermi level are averaged over about 0.1 eV.", "A label such as Ba1 counts that element's sites, in the structure's order.", "The formation energy is relative to bcc Ba, hcp Zn and fcc Al.", "Our list of phases has no other structure of this formula, so none was compared."], "caution": "Some of these results are doubtful; see the notes after them.", "structure": {"cell": {"a": 4.494, "b": 8.947, "c": 15.962}, "sites": [["Ba", "2a", 0, 0, 0], ["Ba", "4i", 0, 0, 0.2749], ["Zn", "2d", 0.5, 0, 0.5], ["Zn", "8l", 0, 0.2957, 0.1137], ["Zn", "8l", 0, 0.3514, 0.3691], ["Al", "4h", 0, 0.1615, 0.5]], "relaxed_in": "r²SCAN", "before_relaxation": {"source": "a guess, made by putting other elements into a known structure and scaling its cell", "space_group": "Immm", "cell": {"a": 4.555, "b": 9.912, "c": 13.75}, "sites": [["Ba", "2a", 0, 0, 0], ["Ba", "4i", 0, 0, 0.2986], ["Zn", "2d", 0.5, 0, 0.5], ["Zn", "8l", 0, 0.2832, 0.131], ["Zn", "8l", 0, 0.3598, 0.3343], ["Al", "4h", 0, 0.1988, 0.5]]}}, "values": {"formation_energy_eV_per_atom": -0.176, "energy_above_hull_meV_per_atom": 96, "cohesive_energy_eV_per_atom": 2.07, "band_gap_eV": 0.0, "states_at_fermi_level_per_eV_per_atom": 0.41, "unenhanced_sommerfeld_coefficient_mJ_per_K2_per_mol_of_atoms": 0.96, "density_g_per_cm3": 5.46, "volume_Å3_per_atom": 22.92, "magnetic_order": "none", "dimensions_of_bonding": 3, "is_polar": false, "nearest_neighbours_Å": {"Zn–Zn": 2.58, "Zn–Al": 2.67, "Ba–Zn": 3.21}, "neighbours": {"Ba1": "12 Zn (4 at 3.21 and 8 at 3.34 Å)", "Ba2": "12 Zn (4 at 3.40, 6 at 3.48 and 2 at 3.69 Å) and 2 Al at 3.87 Å", "Zn1": "4 Zn at 2.58 Å and 4 Al at 2.67 Å", "Zn2": "3 Zn (1 at 2.58 and 2 at 2.62 Å), 2 Al at 2.91 Å and 4 Ba (1 at 3.21, 2 at 3.40 and 1 at 3.69 Å) [2 more Zn at 3.63 to 3.66 Å]", "Zn3": "3 Zn (2 at 2.62 and 1 at 2.66 Å), 1 Al at 2.69 Å and 5 Ba (2 at 3.34 and 3 at 3.48 Å)", "Al": "8 Zn (2 at 2.67, 2 at 2.69 and 4 at 2.91 Å), 1 Al at 2.89 Å and 4 Ba (2 at 3.77 and 2 at 3.87 Å)"}, "lowest_mixture_of_other_formulas": [{"formula": "Ba2Zn9Al", "space_group": "C2", "share_of_atoms": 0.571, "formation_energy_eV_per_atom": -0.272, "structure_is_from": "our own calculations"}, {"formula": "BaZn5", "space_group": "Cmcm", "share_of_atoms": 0.257, "formation_energy_eV_per_atom": -0.26, "structure_is_from": "the Materials Project"}, {"formula": "Ba4Al5", "space_group": "P6_3/mmc", "share_of_atoms": 0.171, "formation_energy_eV_per_atom": -0.292, "structure_is_from": "the Materials Project"}], "energy_above_that_mixture_meV_per_atom": 96, "lower_form_from_a_second_start": {"space_group": "Immm", "cell": {"a": 4.328, "b": 11.337, "c": 12.837}, "sites": [["Ba", "2a", 0, 0, 0], ["Ba", "4i", 0, 0, 0.2839], ["Zn", "2d", 0.5, 0, 0.5], ["Zn", "8l", 0, 0.2937, 0.1135], ["Zn", "8l", 0, 0.3045, 0.3199], ["Al", "4h", 0, 0.192, 0.5]]}}, "notes_on_the_results": {"notes": ["The crystal's relaxation moved far from the starting structure.", "Started from a learned potential's guess instead, DFT relaxes the crystal into another form, with space group Immm and 22.49 Å³ per atom, which is 10 meV per atom lower, and which the energy above the hull doesn't count.", "Neighbours in that form: Ba1 has 12 Zn (4 at 3.63 and 8 at 3.87 Å), 4 Ba (2 at 3.65 and 2 at 4.33 Å) and 4 Al at 4.11 Å. Ba2 has 12 Zn at 3.37 to 3.52 Å, 2 Al at 3.53 Å and 1 Ba at 3.65 Å. Zn1 has 4 Zn at 2.76 Å, 4 Al at 3.07 Å and 4 Ba at 3.52 Å. Zn2 has 5 Zn at 2.58 to 2.91 Å, 2 Al at 2.61 Å and 3 Ba (2 at 3.45 and 1 at 3.63 Å). Zn3 has 5 Zn (2 at 2.58, 1 at 2.65 and 2 at 3.07 Å), 1 Al at 2.64 Å and 5 Ba (2 at 3.37, 1 at 3.48 and 2 at 3.87 Å). Al has 8 Zn (4 at 2.61, 2 at 2.64 and 2 at 3.07 Å) and 2 Ba at 3.53 Å.", "The other values and the later notes are of the crystal, and not of that form.", "No lower state came from starting with parallel spins."]}, "run_times": {"relaxation_and_ground_state": ["The learned potential PET-MAD, first guess at the structure, which DFT may not use (14 atoms): 10 s on 4 vCPUs (Intel Xeon).", "r²SCAN single point, 6 runs (14 atoms): from 14 s (96 k-points, light settings) to 42 s (45 k-points, spin-polarised) on 4 vCPUs (Intel Xeon), summing to 2.4 min.", "r²SCAN single point, 4 runs (14 atoms): from 8 s (120 k-points, spin-polarised, light settings) to 23 s (288 k-points) on 16 vCPUs (Intel Xeon), summing to 52 s.", "r²SCAN relaxation, 4 runs (14 atoms): from 8 s (48 k-points, 2 steps) to 38 s (288 k-points, 6 steps) on 16 vCPUs (Intel Xeon), summing to 94 s.", "r²SCAN relaxation (14 atoms, 48 k-points, 9 steps): 55 s on 4 vCPUs (Intel Xeon).", "r²SCAN single point with band energies (14 atoms, 135 k-points, bands at 135 k-points): 19 s on 16 vCPUs (Intel Xeon).", "Together these used 58 vCPU-minutes."]}}